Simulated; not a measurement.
{"formula": "YRhPtSi2", "space_group": "P4/nmm", "property": "surface energy and work function", "of": {"face": "(1 1 2)", "termination": "PtSi, with Y2Rh2Si2 at 0.61 Å beneath it as cut"}, "method": {"name": "r²SCAN on a slab", "program": "dft", "known_error": "In our r²SCAN tests, work functions were 0.2 eV too low on average and up to 0.7 (37 faces of 16 crystals), and five elements' mean surface energies within 21% of measurement; compounds' are untested."}, "notes": ["The surface stress is rough: in our test on one face of a metal, it went from 0.8 to 1.9 N/m with the mesh and the thickness.", "The cut breaks 12.0 Y–Si (3.16 to 3.21 Å), 6.0 Pt–Si (2.42 Å), 6.0 Rh–Si (2.41 Å), 6.0 Y–Pt (3.13 Å), 6.0 Y–Rh (3.23 Å) and 3.0 Rh–Rh (2.90 Å) bonds per nm², for the two new faces together.", "The slab is bare and stoichiometric. A learned potential (PET-OMat) chose its cut and starting positions, from which r²SCAN relaxed it. A reconstruction may have been missed, and no other thickness was tried.", "The values leave out spin–orbit coupling."], "values": {"surface_energy_J_per_m2": 1.55, "work_function_eV": 4.27, "tensile_surface_stress_averaged_over_directions_N_per_m": 2.3, "outer_atoms_move_out_from_slab_middle_A": {"Pt": -0.22, "Si": -0.14}}, "structure": {"origin_choice": 2, "cell": {"a": 4.107, "c": 9.921}, "sites": [["Y", "2c", 0.25, 0.25, 0.2517], ["Rh", "2a", 0.75, 0.25, 0], ["Pt", "2c", 0.25, 0.25, 0.6297], ["Si", "2b", 0.75, 0.25, 0.5], ["Si", "2c", 0.25, 0.25, 0.8736]], "relaxed_in": "r²SCAN", "starting_structure": "a guess, made by putting other elements into another crystal's structure, and relaxing or resizing it with learned potentials", "slab": {"atoms": 50, "thickness_A": 12.5, "surface_cell": {"a": 5.81, "b": 11.5, "gamma": 90.0}}}, "ground_state": {"method": "r²SCAN", "program": "dft", "energy_above_hull_meV_per_atom": 0, "magnetic_order": "none"}, "run_times": {"this_property": ["The learned potential PET-OMat, first guess at the structure, which DFT may not use (10 atoms): 7 s on 4 vCPUs (AMD EPYC).", "The learned potential PET-OMat, screening and relaxations of candidate slabs, 3 runs (at most 112 atoms): from 28 s (1 face) to 3.9 min (13 faces) on 16 vCPUs (AMD EPYC), summing to 5.1 min.", "r²SCAN relaxation in a fixed cell, 4 runs (cell with vacuum): from 13 s (20 atoms, 81 k-points, 4 steps) to 89 s (50 atoms, 28 k-points, 6 steps) on 16 vCPUs, summing to 2.6 min.", "r²SCAN single point, 7 runs: from 7 s (10 atoms, 1,372 k-points) to 56 s (50 atoms, 50 k-points, cell with vacuum) on 16 vCPUs, summing to 3.1 min.", "Together these used 2.9 vCPU-hours.", "These runs were for 4 cuts of its faces together."]}}